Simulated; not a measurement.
{"formula": "GaAs", "space_group": "F-43m", "property": "point defect", "of": {"defect": "B on As's site"}, "method": {"name": "r²SCAN supercell at one k-point, searched from several starting structures in PBEsol, corrected for its size, and set against HSE06's band edges, with the energies of the states that are stable or nearly so from a larger supercell of 128 atoms", "program": "VASP 6.6.1, with our DFT code for the band edges and the permittivity, and pydefect 0.10.1 for the correction", "known_error": "This sort of defect wasn't checked systematically, but donors' levels deeper than 0.1 eV were 0.4 eV from measured ones on average, and anion vacancies' 0.6 eV; formation energies were 0.5 eV off for Schottky and Frenkel pairs, nearly all in halides, and a like calculation of neutral oxygen vacancies was 0.8 eV off; those tests had no larger supercell."}, "notes": ["Charges from 0 to −2 were calculated, in a supercell of 54 atoms whose images lie 12.0 Å apart. There, at one mean-value k-point, away from Γ, VASP relaxed eight defect structures with PBEsol, and then, with r²SCAN, the best at each charge that the defect held. A relaxation stops, often at its first step in the second functional, once it is predicted to gain under 4 meV more in the first or 8 meV in the second, and that gain is counted. One that runs out of steps may have up to 50 meV left. The size correction (after Kumagai and Oba) uses a static permittivity of 13.6.", "Only the nearest neighbours are listed, so longer bonds may be left out."], "values": {"host_band_gap_eV": 1.35, "stable_charges": [0, -1, -2], "further_charges_may_be_stable": true, "transition_levels": [{"charges": "0/-1", "above_valence_band_eV": 0.03, "below_conduction_band_eV": 1.32, "kind": "shallow acceptor"}, {"charges": "-1/-2", "above_valence_band_eV": 0.12, "below_conduction_band_eV": 1.23, "kind": "shallow acceptor"}], "formation_energy_with_fermi_level_at_valence_band_top_eV": {"0": 2.7, "-1": 2.73, "-2": 2.85}, "formation_energy_with_fermi_level_in_mid_gap_eV": 1.5, "growth_for_these_energies": {"favours_the_defect": "most", "chemical_potentials_from_elements_at_0_K_eV": {"B": -0.09, "As": -0.91}, "in_equilibrium_with": ["elemental Ga", "solid B₆As from the Materials Project"]}}, "measured": ["Measured on GaAs (F-43m): defect level above the valence band 78 meV, or 0.078 eV (for B, acceptor, B on As site, 0/- transition).", "Measured on GaAs (F-43m): defect level above the valence band 78 meV (for B, double acceptor, first level, B on As site).", "Measured on GaAs (F-43m): defect level above the valence band 0.203 eV (for B, acceptor, B on As site, -/2- transition).", "Measured on GaAs (F-43m): defect level above the valence band 78 meV (for B, acceptor, B on As site, 0/- transition).", "Measured on GaAs (F-43m): defect level above the valence band 0.203 eV (for B, double acceptor, second level, B on As site)."], "structure": {"cell": {"a": 5.666}, "sites": [["Ga", "4a", 0, 0, 0], ["As", "4c", 0.25, 0.25, 0.25]], "relaxed_in": "r²SCAN", "starting_structure": "a measured one from the Crystallography Open Database"}, "ground_state": {"method": "r²SCAN", "program": "our DFT code", "energy_above_hull_meV_per_atom": 0, "magnetic_order": "none"}, "notes_on_the_results": {"notes": ["Aligned by the mean electrostatic potential, HSE06's valence-band top lies 0.16 eV below r²SCAN's, and its conduction-band bottom 0.25 eV above r²SCAN's, whose gap is 0.94 eV with the supercell's settings. Unless it is said below, a deep level stays put while those edges move, so its depth changes by that edge's shift.", "With r²SCAN, VASP also relaxed the states that are stable or nearly so in a larger supercell, of 128 atoms whose images lie 16.0 Å apart, and corrected them likewise. That changed their energies by −0.02 eV at −2. The results include those changes, while the structures and any other state's energy are the first cell's. Counting from the valence-band top, the first cell alone gave (0/−1) shallow, about 0.031 eV from the valence-band top by a hydrogen-like model; (−1/−2) shallow, about 0.12 eV from the valence-band top by a hydrogen-like model.", "The level (0/−1) is shallow: no deeper state of its hole was found by a search that began in PBEsol, and a hydrogen-like model with a calculated band mass of 0.41 free-electron masses binds it by roughly 0.031 eV. The level (−1/−2) is shallow: no deeper state of its hole was found by a search that began in PBEsol, and a hydrogen-like model with a calculated band mass of 0.41 free-electron masses binds it by roughly 0.12 eV.", "At a charge of −2, it has 4 Ga at 2.09 Å, where As had 4 Ga at 2.45 Å.", "No run was made at a positive charge, since the search stops where PBEsol shows no level of the defect's own for more holes, so such a state isn't ruled out.", "The functionals r²SCAN and HSE06 agree that this defect can turn negative (an acceptor level), and that it is stable at a charge of 0, −1 and −2. A level counts here however deep it is, and needn't dope the crystal. Further charges may be stable in each. No level has a value in two of them. These results aren't independent: the hybrid starts from r²SCAN's structures and spins and tries no other charge, and r²SCAN takes HSE06's band edges. The defect wasn't calculated in DD-RSH-CAM.", "The remaining notes are on the crystal's structure and ground state.", "At its size, the gap in r²SCAN is typically 20 to 40% too narrow, by our tests, and can be under half the real one."]}, "run_times": {"this_property": ["Our DFT code, r²SCAN single point (2 atoms, 6×6×6 k-mesh): 3 s on 4 vCPUs (AMD EPYC).", "Our DFT code, HSE06 single point with band energies (2 atoms, 7×7×7 k-mesh, bands at 1 k-point): 8 s on 16 vCPUs (AMD EPYC).", "Our DFT code, r²SCAN single point with band energies (2 atoms, 7×7×7 k-mesh, bands at 4 k-points): 4 s on 4 vCPUs (AMD EPYC).", "Our DFT code, r²SCAN DFPT Γ-point phonons, permittivity and Born charges with their ground state (2 atoms, 8×8×8 k-mesh, further k-points of its own for the field's response): 16 s on 4 vCPUs (Intel Xeon).", "pydefect, finite-size charge corrections, 7 runs: 2 to 3 s each on 4 vCPUs (AMD EPYC), summing to 15 s.", "Its runs, timed or not, include those on the perfect crystal, and any on an element, but not those behind its hull of competing phases."]}}